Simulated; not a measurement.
{"formula": "CoIr3", "space_group": "Pmm2", "property": "Bader charges", "method": {"name": "r²SCAN, with Bader's analysis of the density", "program": "our DFT code", "known_error": "In our tests on over 100 crystals, our DFT code's and VASP's mean charges of an element differed by 0.01 e in the median, and by about 0.3 e at most, in perchlorates, where our DFT code's match a calculation with all the electrons."}, "notes": ["Sites are numbered by element in the order of the structure's list, and are given only where an element's atoms differ by 0.05 e or more.", "A Bader charge is not an oxidation state: in a salt it's usually smaller, and in an alloy it also counts how the atoms share the space.", "Our own script averages the atoms' charges, and gives any maximum of the density on a bond between two like atoms of a non-metal or metalloid to those atoms.", "Electrons between the atoms, as in an electride, count as an atom's unless the density has a maximum there.", "The values leave out spin–orbit coupling.", "The remaining notes are on the crystal's structure and ground state.", "r²SCAN puts the magnetic metals Cr, Fe and Co too low in energy beside many of their compounds, so one that has been made can seem unstable, most of all where that element is among its competing phases.", "r²SCAN can give a metal moments that are too large, or that the real one lacks, and can choose the wrong order."], "caution": "The crystal's structure or ground state is in some doubt; see the notes after the results.", "structure": {"cell": {"a": 2.701, "b": 4.31, "c": 4.673}, "sites": [["Co", "1a", 0, 0, 0], ["Ir", "1b", 0, 0.5, 0.3283], ["Ir", "1c", 0.5, 0, 0.499], ["Ir", "1d", 0.5, 0.5, 0.8353]], "relaxed_in": "r²SCAN", "starting_structure": "a calculated one from the Alexandria database"}, "values": {"mean_charges_e": {"Co": 0.57, "Ir": -0.19}, "charges_of_unlike_sites_e": {"Ir1": -0.13, "Ir2": -0.19, "Ir3": -0.24}, "mean_basin_volumes_Å3": {"Co": 9.7, "Ir": 14.9}}, "ground_state": {"method": "r²SCAN", "program": "our DFT code", "energy_above_hull_meV_per_atom": 32, "magnetic_order": "ferromagnetic"}, "notes_on_the_results": {"notes": ["The remaining notes are on the crystal's structure and ground state.", "Another structure of this formula, one built by analogy with a form of NiIr₃, in space group I4/mmm, lies 30 meV per atom below the crystal."]}, "run_times": {"this_property": ["Our DFT code, r²SCAN single point with Bader charges (4 atoms, 4,056 k-points, spin-polarised): 50 s on 16 vCPUs (AMD EPYC)."]}}